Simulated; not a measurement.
{"formula": "Si2Te3S", "space_group": "Cm", "property": "Seebeck coefficient against doping and temperature", "of": {"carriers": "electrons"}, "method": {"name": "Boltzmann equation at a constant relaxation time, on HSE06's bands with spin–orbit coupling, as our own script fitted them to its levels and r²SCAN's", "program": "The DFT code and BoltzTraP2 26.3.1", "known_error": "In our tests on 16 doped crystals with gaps under 1 eV in r²SCAN, it missed 66 measured coefficients by 20 μV/K in the median, and nine in ten by under 70."}, "notes": ["BoltzTraP2 interpolated the bands from 315 k-points that symmetry leaves distinct, and misses further points near the edges by about 1 meV.", "Each mass is that of one parabolic band with as many electrons and the same conductivity or Seebeck coefficient.", "The values without an axis are for grains of all orientations side by side. In so low a symmetry the axes are the conductivity's principal ones, which are found anew at each doping and temperature.", "While one sign of carrier conducts, the coefficient depends on how the relaxation time changes with energy, and not on its length. The second set of values has scattering in proportion to the density of states, which in doped crystals missed measurements by more, nearly always falling short, and sometimes had the wrong sign.", "Doping only moves the Fermi level in the static crystal's bands, which is crude at 10²¹ per cm³. Phonon drag and polarons are left out, and whether the crystal can be so doped or so heated isn't calculated.", "The remaining notes are on the crystal's structure and ground state.", "Without spin–orbit coupling, a narrow gap in r²SCAN+rVV10 of a compound of Sb, Te, Hg or Tl can be too wide as well as too narrow."], "caution": "Some of these results are doubtful; see the notes after them.", "values": {"net_doping_per_cm3": [1e+18, 1e+19, 1e+20, 1e+21], "seebeck_coefficient_microvolt_per_K": {"300 K": [-414, -222, -74, null], "600 K": [-506, -310, -135, null], "900 K": [-563, -366, -182, -68]}, "seebeck_coefficient_with_scattering_by_density_of_states_microvolt_per_K": {"300 K": [-365, -178, -45, null], "600 K": [-453, -259, -90, null], "900 K": [-504, -308, -126, -11]}, "seebeck_coefficient_by_axis_microvolt_per_K": {"best conducting": {"300 K": [-415, -223, -76, null], "600 K": [-509, -313, -139, null], "900 K": [-567, -371, -188, -71]}, "second": {"300 K": [-412, -220, -71, null], "600 K": [-500, -304, -127, null], "900 K": [-550, -354, -168, -85]}, "third": {"300 K": [-416, -224, -75, null], "600 K": [-508, -312, -138, null], "900 K": [-568, -372, -189, -38]}}, "conductivity_over_relaxation_time_1e18_per_ohm_m_s": {"300 K": [0.054, 0.54, 5.1, null], "600 K": [0.052, 0.51, 4.9, null], "900 K": [0.049, 0.49, 4.7, 37]}, "conductivity_over_relaxation_time_by_axis_1e18_per_ohm_m_s": {"best conducting": {"300 K": [0.078, 0.78, 7.5, null], "600 K": [0.076, 0.75, 7.3, null], "900 K": [0.073, 0.73, 7.1, 60]}, "second": {"300 K": [0.049, 0.49, 4.4, null], "600 K": [0.046, 0.45, 4.2, null], "900 K": [0.042, 0.41, 3.8, 29]}, "third": {"300 K": [0.034, 0.34, 3.3, null], "600 K": [0.033, 0.33, 3.2, null], "900 K": [0.032, 0.32, 3.1, 21]}}, "undoped_seebeck_coefficient_microvolt_per_K": {"900 K": -446}, "undoped_seebeck_coefficient_with_scattering_by_density_of_states_microvolt_per_K": {"900 K": -773}, "undoped_seebeck_coefficient_by_axis_microvolt_per_K": {"best conducting": {"900 K": -528}, "second": {"900 K": -537}, "third": {"900 K": -207}}, "undoped_conductivity_over_relaxation_time_1e18_per_ohm_m_s": {"900 K": 0.0016}, "undoped_conductivity_over_relaxation_time_by_axis_1e18_per_ohm_m_s": {"best conducting": {"900 K": 0.0022}, "second": {"900 K": 0.0013}, "third": {"900 K": 0.0012}}, "undoped_carriers_of_each_sign_per_cm3": {"900 K": 2.5e+16}, "fermi_level_above_the_conduction_band_bottom_eV": {"300 K": [-0.06, 0.01, 0.14, null], "600 K": [-0.18, -0.05, 0.12, null], "900 K": [-0.31, -0.13, 0.09, 0.5]}, "conductivity_mass_in_electron_masses": {"300 K": [0.52, 0.53, 0.56, null], "600 K": [0.55, 0.55, 0.57, null], "900 K": [0.57, 0.58, 0.6, 0.77]}, "seebeck_mass_in_electron_masses": {"300 K": [0.54, 0.54, 0.55, null], "600 K": [0.55, 0.55, 0.57, null], "900 K": [0.57, 0.57, 0.59, 0.78]}, "highest_power_factor_over_relaxation_time_1e10_W_per_m_K2_s": {"300 K": 3.2, "600 K": 9.0, "900 K": 17}, "doping_at_that_power_factor_per_cm3": {"300 K": 3e+19, "600 K": 1e+20, "900 K": 7e+20}, "seebeck_coefficient_at_that_power_factor_microvolt_per_K": {"300 K": -133, "600 K": -130, "900 K": -82}, "with_a_coefficient_of_at_least_100_microvolt_per_K": {"highest_power_factor_over_relaxation_time_1e10_W_per_m_K2_s": {"900 K": 17}, "doping_at_that_power_factor_per_cm3": {"900 K": 4e+20}, "seebeck_coefficient_at_that_power_factor_microvolt_per_K": {"900 K": -101}}, "gap_of_these_bands_eV": 1.38}, "structure": {"cell": {"a": 11.691, "b": 6.172, "c": 6.511, "beta": 122.79}, "sites": [["Si", "4b", 0, 0.2403, 0], ["Te", "2a", 0.1334, 0, 0.366], ["Te", "2a", 0.3617, 0, 0.0793], ["Te", "2a", 0.6264, 0, 0.8926], ["S", "2a", 0.894, 0, 0.717]], "relaxed_in": "r²SCAN+rVV10", "starting_structure": "a calculated one from the Open Quantum Materials Database"}, "ground_state": {"method": "r²SCAN+rVV10", "program": "dft", "energy_above_hull_meV_per_atom": 52, "magnetic_order": "none"}, "notes_on_the_results": {"notes": ["The bands are r²SCAN's, corrected by a fit to HSE06's own levels at 54 k-points. Near the edges the fit misses a point that is left out of it by about 2 meV, on average.", "The bands have a gap of 1.38 eV, against a gap of 0.91 eV in r²SCAN with spin–orbit coupling.", "Within 0.3 eV of their bottom, the conduction bands have minima at the zone-boundary point k = (1, 0, 0) (one valley). Here k is in the reciprocal axes of the conventional cell. Valleys with a barrier of under 15 meV between them count as one.", "The undoped values hang on the gap, and the coefficient above all on the assumption that electrons and holes have the same relaxation time. At 900 K they hold only for a perfect crystal, since a real one's defects can outnumber so few carriers. At 300 and 600 K the gap is too wide for the sums to give them.", "A null Seebeck coefficient at one doping is where the Fermi level would lie over 0.5 eV beyond the gap, which wasn't calculated.", "The highest power factor is sought among the dopings of 10¹⁷ to 10²¹ per cm³ that give the coefficient the carriers' own sign, and leave the Fermi level within 0.5 eV of the gap. At 900 K its coefficient is under 100 μV/K in size, so the carriers' own conduction of heat would leave a poor thermoelectric."]}, "run_times": {"this_property": ["r²SCAN single point, 2 runs (6 atoms): 7 s (48 k-points) and 18 s (200 k-points) on 4 vCPUs (AMD EPYC).", "r²SCAN single point with band energies (6 atoms, 120 k-points, bands at 199 k-points): 16 s on 16 vCPUs (AMD EPYC).", "r²SCAN single point with band energies, 2 runs (6 atoms, 120 k-points): 14 s (bands at 10 k-points) and 16 s (bands at 26 k-points) on 4 vCPUs (AMD EPYC).", "r²SCAN+SOC single point with band energies, 6 runs (6 atoms, 120 k-points): from 11 s (bands at 13 k-points) to 37 s (bands at 187 k-points) on 16 vCPUs (AMD EPYC), summing to 1.9 min.", "Gaussian-process model of a hybrid's correction to the bands, 3 runs: 1 to 2 s each on 4 vCPUs (AMD EPYC), summing to 5 s.", "HSE06+SOC single point with band energies, 2 runs (6 atoms, 36 k-points, light settings): 2.5 min (bands at 18 k-points) and 3.4 min (bands at 23 k-points) on 16 vCPUs (AMD EPYC).", "BoltzTraP2, band interpolation and Boltzmann transport (6 atoms, 10 bands, 315 irreducible k-points): 8 s on 4 vCPUs (AMD EPYC).", "BoltzTraP2, band interpolation and search for valleys (6 atoms, 10 bands, 315 irreducible k-points): 4 s on 4 vCPUs (AMD EPYC).", "Together these used 2.3 vCPU-hours."]}}